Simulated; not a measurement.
{"formula": "C14H13N4O6V", "space_group": "P-1", "property": "orbital make-up of the electronic states", "method": {"name": "r²SCAN+rVV10, with Löwdin's projections of the states", "program": "our DFT code", "known_error": "In our tests on 61 crystals, our DFT code and VASP agreed within 0.05 eV on a centre and 1 point on a share nine times in ten, but another choice of orbitals often changes a share by 10 to 60% of itself, and typically moves a centre by 0.1 eV, or by 0.3 for an early metal's d and 0.7 for a metal's p."}, "notes": ["Our DFT code projects the states on free atoms' orbitals, made orthogonal by Löwdin's method, and our own script averages over energy, so counts and shares are approximate.", "A shell's centre is the mean energy of the middle 80% of its filled states, over all its element's atoms, and its marks are the means around their 10% and 90% points. Its count includes its share of the bonds, so a formally empty shell has one too.", "What a shell has below the lowest energy that is counted, as in the 2s bands of N, O and F, is left out, so its count can be short.", "Energies are from the valence-band top, and states are counted down to −12 eV. A shell may have gaps between its marks, so its centre is a mean and needn't be a level. Weight in a distant band can pull a mark far out, and the centre too.", "The shares of the highest filled and the lowest empty state are means over any states that are degenerate with them. Those within 0.3 eV can differ, since a flatter band nearby can outweigh that state.", "The rest of the states lies in shells that aren't named, such as most elements' outer s, or in no orbital, as between the atoms. Most metals' empty p shells aren't projected on, so their neighbours' counts and shares take in part of that weight."], "caution": "The crystal's structure or ground state is in some doubt; see the notes after the results.", "structure": {"cell": {"a": 9.127, "b": 9.641, "c": 9.696, "alpha": 92.02, "beta": 71.76, "gamma": 65.88}, "sites": [["V", "2i", 0.0901, 0.1971, 0.4419], ["C", "2i", 0.0323, 0.1899, 0.76], ["C", "2i", 0.1483, 0.3836, 0.1999], ["C", "2i", 0.2097, 0.528, 0.5024], ["C", "2i", 0.3235, 0.2738, 0.133], ["C", "2i", 0.3289, 0.933, 0.999], ["C", "2i", 0.3459, 0.763, 0.6268], ["C", "2i", 0.3404, 0.6709, 0.7338], ["C", "2i", 0.3911, 0.4299, 0.4269], ["C", "2i", 0.4036, 0.1596, 0.2079], ["C", "2i", 0.4058, 0.8186, 0.0728], ["C", "2i", 0.4226, 0.2836, -0.0071], ["C", "2i", 0.4223, 0.9428, 0.8597], ["C", "2i", 0.4385, 0.2357, 0.6004], ["C", "2i", 0.495, 0.4506, 0.2993], ["O", "2i", 0.0709, 0.8317, 0.8897], ["O", "2i", 0.0634, 0.0775, 0.3484], ["O", "2i", 0.1074, 0.1331, 0.6067], ["O", "2i", 0.1396, 0.6476, 0.4448], ["O", "2i", 0.1893, 0.5966, 0.9257], ["O", "2i", 0.3171, 0.1533, 0.3438], ["N", "2i", 0.0431, 0.3783, 0.3245], ["N", "2i", 0.1194, 0.501, 0.6234], ["N", "2i", 0.1915, 0.7016, 0.8566], ["N", "2i", 0.4922, 0.2998, 0.4709], ["H", "2i", 0.0378, 0.0939, 0.8181], ["H", "2i", 0.099, 0.2485, 0.7947], ["H", "2i", 0.1021, 0.7262, 0.212], ["H", "2i", 0.0974, 0.4792, 0.1452], ["H", "2i", 0.1949, 0.0147, 0.051], ["H", "2i", 0.2444, 0.8644, 0.6142], ["H", "2i", 0.3298, 0.8136, 0.182], ["H", "2i", 0.3599, 0.3735, 0.9387], ["H", "2i", 0.3629, 0.0299, 0.8013], ["H", "2i", 0.3554, 0.1853, 0.5867], ["H", "2i", 0.3679, 0.3267, 0.6984], ["H", "2i", 0.4464, 0.8537, 0.3896], ["H", "2i", 0.4539, 0.5394, 0.2366]], "relaxed_in": "r²SCAN+rVV10", "starting_structure": "a measured one from the Crystallography Open Database"}, "values": {"filled_shells": {"V 3d": {"electrons_per_atom": 3.0, "centre_eV": -4.25, "lower_mark_eV": -7.4, "upper_mark_eV": -2.4}, "C 2p": {"electrons_per_atom": 2.7, "centre_eV": -5.4, "lower_mark_eV": -9.6, "upper_mark_eV": -1.4}, "O 2p": {"electrons_per_atom": 4.5, "centre_eV": -4.09, "lower_mark_eV": -8.3, "upper_mark_eV": -1.7}, "N 2p": {"electrons_per_atom": 2.9, "centre_eV": -5.85, "lower_mark_eV": -9.4, "upper_mark_eV": -1.5}, "H 1s": {"electrons_per_atom": 0.7, "centre_eV": -6.0, "lower_mark_eV": -10.0, "upper_mark_eV": -2.9}}, "shares_within_0.3_eV_of_the_valence_band_top_percent": {"C 2p": 63, "N 2p": 26, "O 2p": 9, "V 3d": 1, "the rest": 1}, "shares_within_0.3_eV_of_the_conduction_band_bottom_percent": {"V 3d": 63, "O 2p": 20, "C 2p": 10, "N 2p": 2, "H 1s": 1, "the rest": 2}, "shares_of_the_highest_filled_state_percent": {"C 2p": 64, "N 2p": 28, "O 2p": 7, "V 3d": 1, "the rest": 1}, "shares_of_the_lowest_empty_state_percent": {"V 3d": 56, "O 2p": 22, "C 2p": 13, "N 2p": 5, "H 1s": 2, "the rest": 3}}, "ground_state": {"method": "r²SCAN+rVV10", "program": "our DFT code", "energy_above_hull_meV_per_atom": 334, "magnetic_order": "none"}, "notes_on_the_results": {"notes": ["The remaining notes are on the crystal's structure and ground state.", "Its volume ends 8% smaller than in the measured structure from which it began. The calculation leaves out thermal and zero-point expansion.", "In our tests on crystals of molecules, so narrow a gap in r²SCAN+rVV10 was typically 25 to 40% narrower than HSE06's."]}, "run_times": {"this_property": ["Our DFT code, r²SCAN+rVV10 single point with density of states (76 atoms, 36 k-points, 294-point k-mesh for the density of states): 3.3 min on 16 vCPUs (AMD EPYC)."]}}